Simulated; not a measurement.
{"formula": "Ge4TeSe3", "space_group": "R3m", "property": "second-order optical susceptibility", "method": {"name": "r²SCAN perturbation theory to third order, for the electrons at low frequency with the ions held, on the structure from r²SCAN+rVV10", "program": "The DFT code, with our own scripts for the figures over directions", "known_error": "The error of these figures isn't known, since our tests against measurement counted no such run."}, "notes": ["The response has local fields but no excitons, and keeps r²SCAN's own gap, which is about 0.3 eV on its k-mesh, though a mesh can miss the band edges.", "If spin–orbit coupling, which this response leaves out, makes the real gap narrower than r²SCAN's is without it, the electrons' response is probably larger, and if it closes or inverts the gap these values don't hold.", "The remaining notes are on the crystal's structure and ground state.", "The ground state's two gaps alone don't show whether spin–orbit coupling has inverted the bands.", "With spin–orbit coupling a gap in r²SCAN+rVV10 is usually too narrow, unless the bands are inverted, so it needn't be nearer the real one than the gap without."], "caution": "Some of these results are doubtful; see the notes after them.", "structure": {"cell": {"a": 7.955, "c": 10.702}, "sites": [["Ge", "3a", 0, 0, 0], ["Ge", "9b", 0.1599, 0.8401, 0.3338], ["Te", "3a", 0, 0, 0.5296], ["Se", "9b", 0.1672, 0.8328, 0.8763]], "relaxed_in": "r²SCAN+rVV10", "starting_structure": "an ordered model of a disordered alloy, made by putting other elements into a structure from the Materials Project or the Crystallography Open Database and relaxing it with the learned potential PET-OMat"}, "values": {"powder_d_pm_per_V": null, "largest_d_with_pump_and_harmonic_polarised_alike_pm_per_V": null}, "ground_state": {"method": "r²SCAN+rVV10", "program": "dft", "energy_above_hull_meV_per_atom": 65, "magnetic_order": "none"}, "notes_on_the_results": {"notes": ["This run failed a check, so its figures are only in these notes, as calculated, and aren't given as values. In r²SCAN+rVV10 the gap is only 0.22 eV, under our limit of 0.3 eV, below which a response of third order may be far off. In r²SCAN+rVV10 the least direct gap is only 0.23 eV, under our limit of 0.7 eV, below which a response of third order depends strongly on the gap, and may not be converged.", "d = χ⁽²⁾/2 in pm/V, with x along a and z along c: d₃₁ = +3584, d₂₂ = −2128, d₃₃ = +1937, and symmetry gives the rest.", "Kurtz and Perry's root mean square over orientations, as for a powder, is 4112 pm/V. With the pump and its harmonic polarised alike, d reaches 5687 pm/V, at θ = 57° from z and φ = 30° from x.", "The electrons' refractive index at low frequency is 5.487 for light polarised across c and 5.173 along it. Miller's ratio, the powder's d over the cube of the mean susceptibility of 28.0, is 0.188 pm/V. The run bounds its own numerical error at 3.58 pm/V in an entry of d.", "The remaining notes are on the crystal's structure and ground state.", "In r²SCAN+rVV10, a gap as narrow as this crystal's is often half the real one, or less."]}, "run_times": {"this_property": ["r²SCAN DFPT Raman tensors and χ⁽²⁾ with their ground state (8 atoms, 4×4×4 k-mesh, 13×13×13 k-mesh for the density and further k-points of its own for the field's response): 25 min on 16 vCPUs (AMD EPYC)."]}}